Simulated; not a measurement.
{"formula": "ZnVP2O7", "space_group": "P2_1/c", "property": "band gap and magnetic moments under pressure", "method": {"name": "r²SCAN+U (U = 1 eV on V), from cells of slightly less and more volume with the shape and atoms relaxed, at 0 K", "program": "dft", "known_error": "In our tests of r²SCAN on nine mostly stiff crystals without moments, the gap's dE/d ln V was on average 1.0 eV from the measured one and its dE/dP 7 meV per GPa, though a soft crystal's error per GPa can be many times that, and those tests say nothing of a magnet's slopes."}, "notes": ["The remaining notes are on the crystal's structure and ground state.", "In our tests on oxides, the gap in r²SCAN with a U missed measured ones by 0.5 eV on average, and was about as often too wide as too narrow.", "r²SCAN+U can choose the wrong magnetic order, or give one to a crystal that really has none."], "caution": "Some of these results are doubtful; see the notes after them.", "values": {"gap_slope_with_pressure_meV_per_GPa": -4.4, "gap_slope_with_log_volume_eV": 0.56, "least_direct_gap_slope_with_log_volume_eV": 0.56, "log_moment_slope_with_log_volume": 0.06, "hydrostatic_bulk_modulus_GPa": 129}, "structure": {"cell": {"a": 7.031, "b": 8.447, "c": 9.036, "beta": 113}, "sites": [["Zn", "4e", 0.1949, 0.0562, 0.3122], ["V", "4e", 0.2654, 0.0747, 0.8938], ["P", "4e", 0.0312, 0.7199, 0.9679], ["P", "4e", 0.4359, 0.7305, 0.2533], ["O", "4e", 0.0177, 0.0896, 0.6584], ["O", "4e", 0.0507, 0.6171, 0.402], ["O", "4e", 0.1226, 0.2244, 0.4508], ["O", "4e", 0.2487, 0.666, 0.0965], ["O", "4e", 0.3833, 0.2371, 0.3009], ["O", "4e", 0.3798, 0.612, 0.801], ["O", "4e", 0.4719, 0.6009, 0.3784]], "relaxed_in": "r²SCAN+U (U = 1 eV on V)", "starting_structure": "a calculated one from the Materials Project"}, "ground_state": {"method": "r²SCAN+U", "program": "dft", "energy_above_hull_meV_per_atom": 14, "band_gap_eV": 2.36, "magnetic_order": "antiferromagnetic"}, "notes_on_the_results": {"notes": ["With 2% less and more volume (steps of 0.02 in ln V), and the shape and atoms relaxed, in the same magnetic order, the pressure changes by +2.70 and −2.45 GPa, which is a bulk modulus of 129 GPa. Each 1% of volume changes a by 0.25%, b by 0.31% and c by 0.40%, and the angles too.", "The r²SCAN+U gap changes by −10 meV when squeezed and by +12 meV when stretched, so dE/d ln V is 0.56 eV and dE/dP is −4.4 meV per GPa.", "The gap stays direct, so the least direct gap has nearly the same slope.", "The integral of the spin density's size, which is 0.28 μB per atom, changes by −0.12% when squeezed and by +0.12% when stretched, so d ln m/d ln V is 0.06.", "A slope of under 1 eV in the volume is within the method's error, so even its sign is unsure.", "The remaining notes are on the crystal's structure and ground state.", "Learned potentials relaxed some other structures of this formula and put them higher, and DFT didn't calculate them, so one may still be lower."]}, "run_times": {"this_property": ["r²SCAN+U relaxation in a fixed cell, 7 runs (44 atoms, 72 k-points, spin-polarised): from 3.8 min (3 steps) to 8.8 min (6 steps) on 16 vCPUs (Intel Xeon), summing to 46 min.", "r²SCAN+U single point with band energies, 3 runs (44 atoms, 72 k-points, spin-polarised): from 78 s (bands at 38 k-points) to 3.0 min (bands at 36 k-points) on 16 vCPUs (Intel Xeon), summing to 5.9 min.", "Together these used 14 vCPU-hours."]}}